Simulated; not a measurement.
{"formula": "MgAu7Al2", "space_group": "I4/mmm", "property": "plasma frequency and Fermi velocity", "method": {"name": "r²SCAN", "program": "The DFT code and BoltzTraP2 26.3.1", "known_error": "In our tests on 28 metals, its plasma frequencies missed the measured ones by 13% in the median and were mostly too high, most of all in the magnets Fe and FeSn, at 1.7 and 2.6 times the measured."}, "notes": ["BoltzTraP2 interpolated the bands from 1826 irreducible k-points. The sums over the Fermi surface are at 300 K, without spin–orbit coupling. The plasma frequency is Drude's, unscreened. All electrons are taken to have one mean free path λ, which isn't calculated. Correlations that make electrons heavier are left out."], "values": {"plasma_frequency_eV": 7.28, "rms_fermi_velocity_1e5_m_per_s": 11.5, "resistivity_times_mean_free_path_1e-16_ohm_m2": 11.1, "lowest_plasma_frequency_eV": 6.89, "highest_plasma_frequency_eV": 7.46, "resistivity_times_mean_free_path_along_best_axis_1e-16_ohm_m2": 10.5, "resistivity_times_mean_free_path_along_worst_axis_1e-16_ohm_m2": 12.5}, "structure": {"cell": {"a": 4.297, "c": 19.446}, "sites": [["Mg", "2a", 0, 0, 0], ["Au", "2b", 0, 0, 0.5], ["Au", "4d", 0, 0.5, 0.25], ["Au", "8g", 0, 0.5, 0.0989], ["Al", "4e", 0, 0, 0.3268]], "relaxed_in": "r²SCAN", "starting_structure": "a calculated one from the Alexandria database"}, "ground_state": {"method": "r²SCAN", "program": "dft", "energy_above_hull_meV_per_atom": 8, "magnetic_order": "none"}, "notes_on_the_results": {"notes": ["The plasma frequency is 7.46 eV in the ab plane and 6.89 along c, with a root mean square of 7.28. On their own k-mesh, these sums have 0.27 states per eV and atom at the Fermi level.", "The resistivity times λ is 10.5 × 10⁻¹⁶ Ω m² in the ab plane and 12.5 along c, with a harmonic mean of 11.1."]}, "run_times": {"this_property": ["r²SCAN single point with band energies (10 atoms, 243 k-points, bands at 60 k-points): 18 s on 4 vCPUs (AMD EPYC).", "r²SCAN single point with band energies, 9 runs (10 atoms, 243 k-points): from 9 s (bands at 108 k-points) to 25 s (bands at 913 k-points) on 16 vCPUs (AMD EPYC), summing to 2.6 min.", "BoltzTraP2, band interpolation and Boltzmann transport, 5 runs (10 atoms, 8 bands): from 14 s (264 irreducible k-points) to 45 s (1,826 irreducible k-points) on 4 vCPUs (AMD EPYC), summing to 1.9 min.", "Together these used 50 vCPU-minutes."]}}